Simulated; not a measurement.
{"series": "Capture at the levels of Ca_Al–Sc_Al in wurtzite AlN", "what_changes": "the charge", "about": "These values are gathered from the members' own records, and the series may have further members that aren't given here. A pair of members is compared in the methods that have both. The methods disagree on it if two put it in opposite orders, each by more than any stated margin, and it's otherwise too close to tell if one is within that margin. Signs are counted likewise. A percentage is null where the mean size is within the margin. Agreement between methods doesn't show that they're right.", "quantities": [{"quantity": "the level above the valence band, in eV", "methods_and_checks": ["DFT, in supercells of 120 to 224 sites, with the screened hybrid HSE06, r²SCAN with 1/ε∞ of exact exchange (DD-r²SCAN), the middle-range hybrid HISS and plain r²SCAN. Each has its own band edges and its own curves, along the line between the two charges' minima. A small v is a vacancy. HSE06's levels passed their lab check, missing 55 measured ones, mostly in Si, Ge and GaN, by 0.13 eV on average (10% of the gap), while HISS's and r²SCAN's failed it. HSE06's differences within a host missed by 0.14 eV, nearly their own mean size, its only three in oxides were about 0.4 eV too shallow, and no gate oxide or silicon nitride was checked."], "members": [{"member": "(+1/0)", "note": "Its own record has further notes.", "HSE06": 0.46, "HISS": 0.9, "r²SCAN": 0.04}, {"member": "(0/-1)", "note": "Its own record has further notes.", "DD-r²SCAN": 1.54, "HISS": 1.44, "r²SCAN": 0.56}]}, {"quantity": "the mean of the two charges' relaxation energies, in eV", "methods_and_checks": ["DFT, in supercells of 120 to 224 sites, with the screened hybrid HSE06, r²SCAN with 1/ε∞ of exact exchange (DD-r²SCAN), the middle-range hybrid HISS and plain r²SCAN. Each has its own band edges and its own curves, along the line between the two charges' minima. A small v is a vacancy. These missed their lab check: 20 in HSE06, mostly in GaN, were too large by 0.17 eV on average (53% of their mean), as an offset and not a factor, though changes within a host were good to 28%."], "members": [{"member": "(+1/0)", "note": "Its own record has further notes. r²SCAN's rests on an extended curve.", "HSE06": 0.69, "DD-r²SCAN": 0.84, "HISS": 0.91, "r²SCAN": 0.41}, {"member": "(0/-1)", "note": "Its own record has further notes.", "HSE06": 0.76, "DD-r²SCAN": 0.86, "HISS": 0.92, "r²SCAN": 0.54}], "agreement": {"margin": 0.03, "all methods": {"on_each_member's_sign": {"agree": 2, "disagree": 0}, "on_each_pair's_order": {"agree": 0, "disagree": 0}}, "DD-r²SCAN against HSE06": {"on_each_member's_sign": {"agree": 2, "disagree": 0}, "on_each_pair's_order": {"agree": 0, "disagree": 0}, "mean_difference": 0.125, "mean_absolute_difference_as_percent_of_the_mean_size": 17.2, "mean_absolute_difference_in_changes_between_members_as_percent_of_their_mean_size": 71.4}, "HISS against HSE06": {"on_each_member's_sign": {"agree": 2, "disagree": 0}, "on_each_pair's_order": {"agree": 0, "disagree": 0}, "mean_absolute_difference_as_percent_of_the_mean_size": 26.2, "mean_absolute_difference_in_changes_between_members_as_percent_of_their_mean_size": 85.7}, "r²SCAN against HSE06": {"on_each_member's_sign": {"agree": 2, "disagree": 0}, "on_each_pair's_order": {"disagree": 0}, "mean_difference": -0.25, "mean_absolute_difference_as_percent_of_the_mean_size": 34.5, "mean_absolute_difference_in_changes_between_members_as_percent_of_their_mean_size": 85.7}}}, {"quantity": "the classical barrier to capturing a hole, in eV, where the level is in the gap and the curves give one under 2.5", "methods_and_checks": ["DFT, in supercells of 120 to 224 sites, with the screened hybrid HSE06, r²SCAN with 1/ε∞ of exact exchange (DD-r²SCAN), the middle-range hybrid HISS and plain r²SCAN. Each has its own band edges and its own curves, along the line between the two charges' minima. A small v is a vacancy. These missed their lab check: half of 16 in HSE06 were 0.12 to 2.3 eV where the measured activation energy is under 0.09, so a high one doesn't show that the real capture is slow."], "members": [{"member": "(+1/0)", "note": "Its own record has further notes. HSE06's and DD-r²SCAN's rest on an extended curve.", "HSE06": 0.03, "DD-r²SCAN": 0.01, "HISS": 0.0, "r²SCAN": 0.09}, {"member": "(0/-1)", "note": "Its own record has further notes. HSE06's, DD-r²SCAN's, HISS's and r²SCAN's rest on an extended curve.", "HSE06": 0.03, "HISS": 0.09, "r²SCAN": 0.03}]}]}